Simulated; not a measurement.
{"formula": "InTaO4", "space_group": "P2/c", "property": "refractive index and optical absorption", "method": {"name": "r²SCAN by independent particles, moved to HSE06's gap, without excitons, local fields, phonons or spin–orbit coupling", "program": "dft", "known_error": "In our tests on 54 crystals with direct gaps over 1.2 eV, it missed the refractive index measured below the gap by 3% on average, while Abbe numbers were about a quarter too high, and absorption near the edge was often only half the measured."}, "notes": ["The onsets share the error of HSE06's gap. In our tests on 35 oxides of early transition metals to which it gave over 4 eV, HSE06's gap was always wider than the measured one, mostly an edge of absorption, by 1.0 eV on average.", "Coordinates of k are in the reciprocal axes of the conventional cell.", "The remaining notes are on the crystal's structure and ground state.", "In a wide-gap oxide of Ti, V, Nb, Ta, Mo or W, the gap in r²SCAN is typically 0 to 15% below the measured edge of absorption, by our tests."], "values": {"refractive_index_at_long_wavelengths": 2.06, "electronic_permittivity": 4.23, "refractive_index_at_589_nm": 2.1, "refractive_index_at_589_nm_by_polarisation": {"along b": 2.06, "at 34° from c": 2.1, "at 36° from a": 2.13}, "birefringence_at_long_wavelengths": 0.063, "birefringence_at_589_nm": 0.068, "abbe_number": 36, "onset_of_direct_absorption_at_1_per_μm_eV": 5.53, "onset_above_band_gap_eV": 0.21, "onset_of_direct_absorption_at_10_per_μm_eV": 5.78, "direct_absorption_at_589_nm_per_μm": 0, "efficiency_of_an_ideal_solar_cell_0.5_μm_thick_by_direct_absorption_percent": 0.0}, "structure": {"cell": {"a": 4.843, "b": 5.799, "c": 5.168, "beta": 91.31}, "sites": [["In", "2e", 0, 0.1772, 0.25], ["Ta", "2f", 0.5, 0.6733, 0.25], ["O", "4g", 0.2404, 0.1202, 0.5994], ["O", "4g", 0.2856, 0.3969, 0.0633]], "relaxed_in": "r²SCAN", "starting_structure": "a measured one from the Crystallography Open Database"}, "ground_state": {"method": "r²SCAN", "program": "dft", "energy_above_hull_meV_per_atom": 0, "magnetic_order": "none"}, "notes_on_the_results": {"notes": ["Every transition is moved up by 1.06 eV, which makes the least direct gap 5.51 eV, as in HSE06. The band gap in HSE06 is 5.32 eV, and without phonons nothing is absorbed between the two.", "The transition across r²SCAN's least direct gap, at a point near k = (0.09, 0, 0.4), is weak: its Kane energy 2|p|²/m is 0.19 eV, as a mean over polarisations. The first transition at that point whose mean Kane energy is 1 eV or more lies 1.44 eV higher.", "Some polarisation reaches 1 per μm at 5.51 eV, and at 5.63 eV all of them do, a spread of 0.12 eV.", "Up to 13 eV, the mean ε₂, smoothed, has peaks of 7.6 at 6.9 eV and 4.1 at 11.4 eV."]}, "run_times": {"this_property": ["HSE06 single point with band energies (12 atoms, 36 k-points, bands at 8 k-points): 40 s on 16 vCPUs (Intel Xeon).", "r²SCAN single point with independent-particle optics, 2 runs (12 atoms, 108 k-points): 11 s (1 k-point for the optics, 31 empty bands) and 5.2 min (44 empty bands) on 4 vCPUs.", "Together these used 32 vCPU-minutes."]}}